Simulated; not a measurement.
{"formula": "In2Te3", "space_group": "Imm2", "property": "relaxed structure and ground state", "method": {"name": "r²SCAN+D4", "program": "dft", "in_general": "The crystal is relaxed with density functional theory in a plane-wave PAW code, using r²SCAN+D4, with spin. That is r²SCAN, a meta-GGA functional, with the D4 correction for dispersion forces. DFT starts from a learned potential's guess (PET-MAD or PET-OMat) where that lies near the starting structure, and from the starting structure too where the guess goes far. A few collinear magnetic orders are tried wherever a moment survives, and the relaxation keeps the starting symmetry unless such an order lowers it. All this is at 0 K, for perfectly ordered crystals, without zero-point energy, spin–orbit coupling or a Hubbard U. D4 adds an attraction between pairs of atoms, whose strength goes by their elements, their numbers of neighbours and their estimated charges, and a term for triples. For many elements the pairs' strength can change abruptly with the number of neighbours, which put steps of up to 40 meV per atom in the energies of their measured crystals as we scaled the cells. Such steps turned up with Be, Na, Mg, K, Ca, Cr, Mn, Fe, Co, Ni, Rb, Sr, Tc, Ru, Pd, In, Sn, Cs, Ba, Eu, Re, Os, Tl and Pb, though seldom with some of them. Smaller ones, of up to about 7 meV per atom, also turned up with some of the other elements, most often Mo and W.", "caveats": ["Spin–orbit coupling, which is left out, may narrow or close this gap. In our tests on 257 tellurides, pooled over methods from PBE and r²SCAN to hybrids and G₀W₀, it took 0.2 eV off the gap in the median, and up to 0.6.", "The real crystal is zinc blende with a third of its In sites empty, at random or in a large superstructure. This is a small ordered model of it, in Imm2."]}, "notes": ["The dispersion term of r²SCAN+D4 can change abruptly with an atom's number of neighbours. As we scaled measured crystals' cells, this put steps of up to 8 meV per atom in the energies of some with In. We didn't check this crystal or its elements' references for such a step. One could make its cell and energy wrong."], "values": {"volume_Å3_per_atom": 36.51, "density_g_per_cm3": 5.57, "formation_energy_eV_per_atom": -0.43, "band_gap_eV": 0.58, "least_direct_gap_eV": 0.64, "magnetic_order": "none"}, "structure": {"cell": {"a": 4.392, "b": 13.231, "c": 6.283}, "sites": [["In", "4d", 0, 0.16, 0], ["Te", "2a", 0, 0, 0.2753], ["Te", "4d", 0, 0.3489, 0.2107]], "relaxed_in": "r²SCAN+D4", "starting_structure": "a calculated one from the Materials Project", "before_relaxation": {"space_group": "Imm2", "cell": {"a": 4.474, "b": 13.414, "c": 6.449}, "sites": [["In", "4d", 0, 0.1613, 0], ["Te", "2a", 0, 0, 0.2669], ["Te", "4d", 0, 0.3476, 0.2166]]}}, "notes_on_the_results": {"notes": ["Relaxed In₂Te₃: space group Imm2, 5 atoms in the primitive cell, 36.51 Å³ per atom, 5.57 g/cm³", "Neighbours: In has 4 Te (1 at 2.73, 1 at 2.83 and 2 at 2.85 Å) [InTe₄ tetrahedron, angles 101 to 113°]. Te1 has 2 In at 2.73 Å (102° apart). Te2 has 3 In (1 at 2.83 and 2 at 2.85 Å).", "Formation energy: −0.430 eV per atom, from fcc In (space group Fm-3m, not its usual form) and trigonal Te (space group P3_121).", "Magnetism: no moments survive from a start with parallel spins.", "Band gap (r²SCAN+D4): 0.58 eV, indirect, from the zone-boundary point k = (0, 1, 0) to Γ. The least direct gap is 0.64 eV, at Γ. Spin–orbit coupling, which is left out, may narrow or close this gap. In our tests on 257 tellurides, pooled over methods from PBE and r²SCAN to hybrids and G₀W₀, it took 0.2 eV off the gap in the median, and up to 0.6. Here k is in the reciprocal axes of the conventional cell."]}, "run_times": {"this_calculation": ["The learned potential PET-MAD, first guess at the structure, which DFT may not use (5 atoms): 16 s on 4 vCPUs (AMD EPYC).", "r²SCAN+D4 single point (5 atoms, 48 k-points, spin-polarised): 65 s on 4 vCPUs (Intel Xeon).", "r²SCAN+D4 relaxation, 2 runs (5 atoms): 18 s (192 k-points, 2 steps) and 3.0 min (120 k-points, 7 steps) on 4 vCPUs (Intel Xeon).", "r²SCAN+D4 single point with band energies, 2 runs (5 atoms, 135 k-points): 21 s (bands at 110 k-points) and 23 s (bands at 8 k-points) on 4 vCPUs.", "Together these used 21 vCPU-minutes."]}}